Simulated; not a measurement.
{"material": "amorphous Sn₆₄Si₂₄Ga₁₂ oxide", "family": "amorphous oxide semiconductors", "design": {"base": "Sn", "second": "Ga", "second_percent": 12, "third": "Si", "third_percent": 24, "fourth": null, "fourth_percent": 0}, "nominal_atomic_percent": {"Ga": 4.08, "O": 65.99, "Si": 8.16, "Sn": 21.77}, "method": "One cell of this glass, which learned potentials quenched from the melt and DFT then relaxed. One cell's values scatter about the glass's. Springs kept the hot anions from pairing. So fast a quench leaves more disorder than a real glass has, and the composition may really crystallise or unmix. VASP then calculated the cells in r²SCAN+rVV10 at one k-point, without spin. A cell counts as relaxed if no force is over 0.15 eV/Å. A learned potential proposes how the ions follow a strain or a field, and directions in which it slides are pinned. That can leave one cell's modulus a fifth too high. The moduli are Voigt's averages, an upper bound. Neighbours are counted within 1.32 times the cation's usual distance to its three nearest anions, and their means are over the cations. The mean bond length averages each kind of bond's median. The formation energy is from the elements' crystals and molecules, whose runs had their own cutoff and k-meshes, with no correction. The electrons' responses are plain r²SCAN's. The spectrum is of independent electrons on a finer mesh, with the empty bands raised by HSE06's shift. Tauc's line is fitted where α is 30,000 to 200,000 per cm, and no gap is given where it ends well below the cells' lowest transitions. The index is at 633 nm, from ε∞ in a finite field, with that spectrum's dispersion.", "check_against_measurements": {"summary": "Against measurements on dense films and bulk glasses of oxides and oxynitrides, this method's mean error, and its root-mean-square error in a change, were: density 1% low and 5% (45 cases); Young's modulus 18% low and 21% (29 cases); index 1% high and 3% (34 cases); dielectric constant κ 3% low and 37% (76 cases); Tauc gap 13% low and 23% (31 cases, and 1 with no value). Over amorphous materials of all sorts, they were 1% high and 2% for 50 bond lengths, and 1% high and 13% for 53 coordination numbers. No formation energy or thermal conductivity was compared.", "properties": {"density": {"bar": "met", "least_change_taken_as_resolved": "12%"}, "Young's modulus": {"bar": "missed, with an error in a change of 21% (23% among films), against a bar of 11% and 64% for predicting no change", "least_change_taken_as_resolved": "26%"}, "refractive index": {"bar": "missed, with an error in a change of 4.1% among films, against a bar of 3.5% and 19% for predicting no change", "least_change_taken_as_resolved": "7%"}, "dielectric constant κ": {"bar": "missed, with an error in a change of 37% (45% among films), against a bar of 15% and 90% for predicting no change", "least_change_taken_as_resolved": "57%"}, "mean bond length": {"bar": "missed, with an error in a change of 2.7% among films, against a bar of 2% and 22% for predicting no change", "least_change_taken_as_resolved": "4%"}, "mean coordination number": {"bar": "missed, with an error in a change of 13% (15% among films), against a bar of 10% and 69% for predicting no change", "least_change_taken_as_resolved": "17%"}}}, "atoms_in_the_cell": {"Ga": 4, "O": 64, "Si": 8, "Sn": 21}, "density_g_per_cm3": 5.25, "youngs_modulus_gpa": 86.174, "mean_coordination": 5.152, "mean_bond_length_angstrom": 1.955, "formation_energy_ev_per_atom": -2.01, "bulk_modulus_gpa": 67.32, "shear_modulus_gpa": 33.487, "failures": [], "structure_from_the_learned_potential": {"cubic_cell_side_angstrom": 10.927, "positions_angstrom": {"Ga": [[8.795, 9.094, 9.175], [1.286, 9.815, 6.002], [5.014, 6.453, 4.7], [9.636, 8.557, 6.105]], "O": [[3.901, 2.413, 4.239], [3.686, 5.015, 8.965], [10.872, 10.0, 3.328], [3.332, 6.558, 3.902], [1.71, 5.795, 1.071], [9.364, 5.074, 10.041], [10.241, 10.327, 5.746], [10.514, 0.861, 1.248], [7.255, 4.876, 1.266], [10.273, 4.201, 1.507], [2.725, 9.215, 2.795], [7.571, 7.68, 2.485], [5.48, 8.324, 4.045], [3.994, 9.105, 0.416], [0.024, 5.438, 5.061], [4.093, 10.015, 8.862], [2.372, 10.921, 4.908], [1.313, 8.673, 0.674], [2.785, 5.975, 6.563], [5.239, 6.939, 6.457], [5.317, 0.141, 3.83], [10.324, 1.554, 4.199], [6.082, 5.523, 3.514], [8.993, 7.702, 4.589], [6.035, 2.846, 10.539], [0.519, 6.627, 9.621], [10.522, 1.892, 7.953], [6.774, 7.964, 0.329], [5.094, 7.589, 8.917], [3.013, 8.694, 5.749], [2.392, 7.999, 8.471], [1.006, 3.407, 3.576], [9.111, 7.881, 10.434], [1.195, 2.381, 6.098], [9.56, 8.062, 7.87], [4.232, 6.536, 1.21], [8.736, 2.254, 10.376], [7.881, 3.33, 8.325], [8.079, 2.082, 2.007], [6.704, 5.55, 9.555], [5.325, 9.955, 6.495], [1.642, 2.825, 0.104], [8.32, 10.661, 3.884], [8.63, 9.699, 1.329], [7.431, 0.679, 7.223], [6.186, 4.433, 6.698], [9.13, 10.801, 9.664], [5.146, 1.923, 1.914], [1.7, 0.159, 10.575], [8.969, 4.573, 3.79], [7.719, 9.171, 6.11], [8.468, 5.628, 7.048], [8.688, 3.176, 5.988], [6.331, 0.224, 0.109], [0.403, 4.993, 7.637], [1.901, 1.195, 2.381], [0.555, 8.1, 6.012], [0.866, 7.165, 3.331], [6.996, 9.437, 8.612], [9.628, 6.95, 1.595], [2.179, 2.025, 8.64], [1.379, 10.841, 7.488], [3.928, 1.397, 10.578], [6.415, 2.602, 4.151]], "Si": [[2.387, 1.657, 10.21], [8.402, 8.136, 0.982], [5.192, 1.75, 3.535], [7.768, 4.164, 6.909], [6.819, 10.13, 7.092], [1.09, 1.51, 7.553], [9.886, 10.919, 4.232], [5.37, 1.605, 0.333]], "Sn": [[1.093, 10.367, 1.768], [2.569, 7.305, 1.998], [4.154, 8.509, 7.407], [6.064, 6.481, 1.683], [7.398, 8.943, 4.072], [2.063, 1.852, 4.313], [8.724, 1.5, 8.483], [5.373, 5.664, 8.14], [1.702, 6.674, 5.131], [10.813, 5.765, 0.394], [10.399, 3.461, 5.049], [0.49, 2.63, 1.689], [9.85, 6.08, 8.371], [9.945, 6.323, 3.498], [5.573, 9.228, 10.165], [2.033, 5.876, 8.406], [7.417, 3.698, 2.913], [3.964, 9.734, 4.288], [2.519, 9.312, 10.015], [8.534, 0.666, 0.709], [7.617, 3.993, 10.312]]}}, "structure_relaxed_by_dft": {"cubic_cell_side_angstrom": 10.834, "positions_angstrom": {"Ga": [[8.664, 8.994, 8.962], [1.247, 9.88, 6.011], [4.944, 6.362, 4.548], [9.578, 8.46, 5.948]], "O": [[3.977, 2.437, 4.139], [3.65, 4.943, 8.74], [0.056, 9.794, 3.412], [3.288, 6.543, 3.725], [1.896, 5.587, 0.938], [9.368, 4.745, 10.046], [10.117, 10.339, 5.74], [10.327, 0.614, 1.297], [7.138, 4.695, 1.179], [10.238, 4.376, 2.069], [2.732, 9.16, 2.737], [7.531, 7.386, 2.343], [5.48, 8.217, 3.906], [3.899, 9.263, 0.344], [10.771, 5.696, 5.063], [4.057, 9.983, 8.686], [2.46, 0.061, 4.99], [1.319, 8.582, 0.575], [2.529, 5.758, 6.33], [5.089, 6.823, 6.324], [5.283, 0.13, 3.577], [10.308, 1.508, 4.053], [5.761, 5.284, 3.313], [9.056, 7.735, 4.342], [5.806, 2.8, 10.21], [0.542, 6.395, 9.55], [10.468, 1.897, 7.922], [6.679, 7.836, 0.239], [5.056, 7.508, 8.779], [3.008, 8.563, 5.617], [2.349, 7.937, 8.348], [1.008, 3.507, 4.039], [8.868, 7.564, 10.05], [1.478, 2.342, 6.342], [9.568, 8.018, 7.72], [4.217, 6.718, 0.94], [8.482, 2.085, 10.273], [7.857, 3.269, 8.173], [8.51, 2.261, 2.009], [6.697, 5.492, 9.413], [5.247, 9.887, 6.292], [1.05, 2.849, 0.448], [8.296, 10.54, 3.657], [8.561, 9.419, 1.132], [7.419, 0.665, 7.02], [6.225, 4.396, 6.516], [9.082, 10.644, 9.523], [5.534, 2.164, 1.93], [1.604, 0.226, 10.665], [8.391, 4.997, 3.963], [7.638, 9.044, 5.932], [8.396, 5.661, 7.087], [8.919, 3.303, 5.915], [6.2, 0.266, 0.184], [0.26, 4.806, 7.619], [1.718, 1.256, 2.501], [0.604, 8.165, 5.934], [0.84, 7.081, 3.088], [6.876, 9.395, 8.438], [9.621, 6.793, 1.336], [2.077, 2.133, 8.951], [1.449, 10.725, 7.662], [3.648, 1.653, 0.203], [6.579, 2.437, 4.224]], "Si": [[2.103, 1.826, 10.556], [8.349, 7.838, 0.815], [5.296, 1.76, 3.523], [7.814, 4.165, 6.769], [6.755, 10.042, 6.885], [1.182, 1.505, 7.76], [9.845, 10.797, 4.152], [5.256, 1.691, 0.376]], "Sn": [[1.125, 10.232, 1.812], [2.521, 7.238, 1.836], [4.114, 8.446, 7.289], [5.952, 6.294, 1.55], [7.413, 8.78, 3.85], [2.131, 1.92, 4.373], [8.656, 1.429, 8.356], [5.369, 5.58, 7.975], [1.674, 6.811, 4.923], [0.071, 5.3, 0.421], [10.83, 3.844, 5.825], [10.727, 2.415, 2.219], [9.615, 6.106, 8.543], [9.828, 6.146, 3.296], [5.487, 9.119, 10.054], [1.991, 5.834, 8.227], [7.39, 3.693, 2.964], [3.987, 9.654, 4.226], [2.426, 9.39, 9.821], [8.411, 0.535, 0.727], [7.481, 3.859, 10.165]]}}, "run_times": ["melt and quench on the learned potential PET-MAD-S 1.6 (with VASP's single points, to correct its pressure), 6 runs (97 to 100 atoms): 2,167 to 5,117 s each on 16 vCPUs (AMD EPYC, Intel Xeon).", "r²SCAN+rVV10 relaxation in VASP, 6 runs (97 to 100 atoms): 852 to 2,342 s each on 16 vCPUs (AMD EPYC, Intel Xeon).", "r²SCAN response to a field in VASP, 4 runs (97 to 100 atoms): 2,163 to 3,183 s each on 16 vCPUs (AMD EPYC).", "r²SCAN+rVV10 force constants in VASP, 4 runs (97 to 100 atoms): 1,110 to 1,781 s each on 16 vCPUs (AMD EPYC, Intel Xeon).", "r²SCAN+rVV10 elastic constants in VASP, 6 runs (97 to 100 atoms): 2,240 to 3,166 s each on 16 vCPUs (AMD EPYC, Intel Xeon).", "HSE06 levels in VASP, 4 runs (97 to 100 atoms): 251 to 446 s each on 16 vCPUs (AMD EPYC, Intel Xeon).", "r²SCAN optical spectrum in VASP, 4 runs (97 to 100 atoms): 1,228 to 2,387 s each on 16 vCPUs (AMD EPYC, Intel Xeon).", "r²SCAN response to a field in VASP (again, by damped steps, as the Born charges had missed their sum rule), 2 runs (97 to 100 atoms): 3,330 to 3,628 s each on 16 vCPUs (Intel Xeon)."]}